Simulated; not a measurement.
{"film": "amorphous Ga–Zn oxide (Ga:Zn = 1:5)", "defect": "two H in an oxygen vacancy", "method": "Plane-wave PAW DFT in VASP 6.6.1, with the potentials In_d, Ga_d_GW, Zn, O and H, at 450 eV, in a periodic amorphous cell of about 72 metal atoms, made self-consistent at the one k-point (¼, ¼, ¼). Each run begins with a rough one in PBEsol, which in a charged cell gives a BRMIX warning, as it starts from neutral atoms. Every run is a single point at a structure that r²SCAN relaxed in our DFT code, in a cell that a learned potential had quenched. A defect's structure is a minimum from a search about one site. It needn't be the lowest there, nor its charge the stable one. The cell has one defect for about 100 O, and a uniform background cancels any charge. Its O are matched to the perfect film's by the least movement, which also names any vacant site, and a distance from the defect is from the nearest of that site and its H. r²SCAN and LAK are meta-GGAs, and HSE06 is a screened hybrid. A shift is a core electron's binding energy, as XPS sees it, less its element's mean in the perfect cell. An initial-state shift has no hole, and is that of the depth of r²SCAN's 1s level, for the metals too. A shift with the hole comes from the cost in total energy of taking an electron from one atom's O 1s, In 3d, Ga 2p or Zn 2p shell and out of the cell, while the valence electrons relax, without spin, and the atoms and the other core electrons are held. That cost less the 1s level's depth is set against its mean over eight O, or two atoms of that metal, drawn at random from the perfect cell, and the difference is added to the initial-state shift. A defect's cell is aligned with the perfect one on the levels of the half of the atoms that lie furthest from the defect. The atoms described are any hydroxyl's O, the nearest metal to any H on metal and, where electrons are trapped, the nearby metal or pair of metals whose spheres gain most s electrons in r²SCAN. Beside an H, those must also match the metals that hold the electrons in our DFT code. If that leaves no O or no metal, the most changed one is added, which is that within 4 Å whose 1s level the defect moves most, up or down. In, Ga and Zn count as bonded to O within 2.65, 2.35 and 2.5 Å, and to H within 2.45, 2.2 and 2.25, and H to O within 1.3.", "film's_making": "The film is modelled by 7 cubic, periodic and stoichiometric cells of 150 atoms, with no surface and no hydrogen of their own. A learned potential cooled each from a melt, at 30 K/ps from 1,900 to 700 K, at no pressure. Most compositions were cooled more slowly, but those like this one then tend to crystallise. 1 more of this film's cells was dropped for beginning to crystallise. r²SCAN relaxed the cells to zero pressure, though a cube keeps a shear stress of about 1 GPa, and aged them: it put a vacancy (neutral, and +2) or a proton at each O, or a hydride beside each metal atom, relaxed, undid that and relaxed again, and kept any form that was over 0.04 eV lower with no O–O or metal–metal bond. A wider search can still find lower ones. A sputtered or ALD film isn't made so, and its structure may differ.", "known_errors": "An initial-state shift can have the wrong sign beside a defect: in our first 450 or so defects, r²SCAN's hole added 0.4 to 1.0 eV at a hydroxyl, and took 0.3 to 1.0 eV from a metal with trapped electrons, 0.2 ± 0.1 from a hydride's metal and 0.1 ± 0.2 from an O beside a vacancy. Beside a charged defect that was alone, with no free carriers, the shifts would be roughly 0.2 eV higher for each positive charge and lower for each negative one, which can be 100% of them, and that isn't added. The few drawn atoms leave the zero of the shifts with a hole unsure by about 0.04 eV, or 8% of a shift of 0.5 eV. In five defects' cells, a cutoff of 600 eV or four k-points moved r²SCAN's shifts by at most 0.01 eV, or 2% of their mean size. Between gases, such shifts were within about 5% of those of PySCF with all electrons, though each metal had only two or three gases. No larger cell was tried, and no second code has repeated a film.", "lab_check": "Against hydroxyls' measured O 1s shifts in eight crystalline hydroxides and oxyhydroxides, r²SCAN's were 14% (0.16 eV) off on average, mostly too small, which passes our bar of 25%. LAK's and HSE06's were 12% off. In amorphous InGaZnO₄, ZnGa₂O₄ and ZnAl₂O₄, seven separations of O 1s from a metal's line, less the same in that metal's own oxide, were 92% (0.23 eV) off in r²SCAN, which misses that bar, though the sources themselves scatter by 0.1 to 0.3 eV. The shifts of metal–metal bonds in GaSe and InSe had the right sign and were 33% too small, but are too few for a test. No shift at a vacancy or a hydride was checked.", "series": "XPS shifts: pairs of H in oxygen vacancies in amorphous Ga–Zn oxide (Ga:Zn = 1:5)", "cell": {"name": "cell 7, site 147", "atoms_with_no_defect": "Ga12 Zn60 O78", "side_Å": 12.29, "film's_density_g/cm³": 5.27}, "charge": "0", "hydrogen_is": "two H on metals", "metals_about_the_vacant_site_in_the_perfect_film": "Zn4", "atoms_within_4_Å_of_the_defect_or_described_below,_by_their_numbers_in_this_cell,_xyz_in_Å": "the vacant site: -0.34 0.02 0.35; H 149: 0.00 0.00 0.00; H 150: -2.66 0.57 0.21; Zn 68: 0.48 0.06 1.72; Zn 46: -2.62 0.09 1.74; Zn 55: -3.52 1.67 -0.67; Zn 35: 0.30 -1.36 -1.10; Zn 61: -0.31 1.63 -0.97; O 101: -2.01 1.71 -1.95; O 93: -1.12 0.86 2.68; O 128: -2.64 -1.88 1.51; Zn 34: -2.50 -0.12 -2.58; O 130: -5.11 0.84 -1.29; O 73: 1.06 1.43 -2.31; O 109: 1.83 1.44 1.77; O 142: 0.12 -1.46 2.93; O 147: -0.67 -0.84 -2.81; O 102: 2.14 -1.51 -1.57; O 79: -4.32 -0.04 2.71; O 94: -3.98 3.35 0.15; O 106: -3.54 -1.68 -1.77; Zn 53: -5.32 -0.96 -0.77; O 112: -0.80 -2.97 -1.03; Zn 38: -2.58 -2.65 -0.27; O 135: -0.37 3.33 -0.08; Zn 18: -2.10 4.02 0.56; Ga 9: 0.44 0.37 -3.66; Zn 64: -1.31 -2.79 2.58; O 85: 3.41 -0.97 1.11; Zn 70: -4.38 3.26 2.12; Zn 71: 1.29 3.35 1.05; Zn 62: -4.47 -1.98 2.31; O 127: -2.52 3.74 2.46; Zn 47: -0.55 -0.15 4.28; Zn 39: -5.96 0.85 2.38; O 95: -5.49 -2.21 0.65", "about_this_form": ["The film doesn't go back once this defect is undone, so its changes include a lasting rearrangement."], "atoms": [{"line": "O 1s of atom 95", "is": "the most changed O within 4 Å", "neighbours_(and_how_many_O_each_metal_has)": "Ga at 1.84 Å (4 O), Zn at 1.90 Å (4 O), Zn at 1.96 Å (4 O)", "from_the_defect_Å": 3.99, "in_the_perfect_film": "Ga at 1.90 Å (4 O), Zn at 1.99 Å (5 O), Zn at 2.08 Å (4 O), Zn at 2.15 Å (4 O)", "moved_from_there_Å": 0.26, "initial-state_shift_in_r²SCAN_eV": -0.03, "of_which_the_change_from_the_perfect_film_eV": -0.56, "shift_with_the_hole_eV": {"r²SCAN": 0.09, "LAK": 0.12, "HSE06": 0.11}}, {"line": "Zn 2p of atom 35", "is": "the nearest metal to an H on metal", "neighbours": "O at 1.91, 1.95 and 2.02 Å; H at 1.78 Å; nearest metal Zn at 2.95 Å", "from_the_defect_Å": 1.78, "in_the_perfect_film": "O at 1.94, 1.96, 2.00 and 2.00 Å; nearest metal Zn at 2.93 Å", "moved_from_there_Å": 0.18, "initial-state_shift_in_r²SCAN_eV": 0.53, "of_which_the_change_from_the_perfect_film_eV": 0.83, "shift_with_the_hole_eV": {"r²SCAN": 0.28, "LAK": 0.24, "HSE06": 0.3}}, {"line": "Zn 2p of atom 46", "is": "the nearest metal to an H on metal", "neighbours": "O at 1.92, 1.96 and 1.99 Å; H at 1.61 Å; nearest metal Zn at 2.84 Å", "from_the_defect_Å": 1.61, "in_the_perfect_film": "O at 1.97, 1.97, 2.02 and 2.02 Å; nearest metal Zn at 3.02 Å", "moved_from_there_Å": 0.64, "initial-state_shift_in_r²SCAN_eV": 0.39, "of_which_the_change_from_the_perfect_film_eV": 0.46, "shift_with_the_hole_eV": {"r²SCAN": 0.06, "LAK": -0.01, "HSE06": 0.06}}], "other_atoms_within_4_Å": {"columns": "the atom (and its neighbours), its distance from the defect in Å, its initial-state shift in r²SCAN, and the change in that from the perfect film, in eV", "rows": ["Zn 68 (3 O and 1 H, was 4 O) 1.59 0.70 0.56", "Zn 55 (3 O and 1 H, was 4 O) 1.64 0.43 0.59", "Zn 61 (3 O and 1 H, was 4 O) 1.92 0.58 0.83", "O 101 (Zn4) 2.53 0.13 -0.14", "O 93 (Zn4) 2.59 0.06 -0.07", "O 128 (Zn4) 2.78 -0.13 -0.04", "Zn 34 (4 O) 2.87 -0.02 -0.08", "O 130 (GaZn2) 2.88 -0.16 0.22", "O 73 (GaZn2) 2.92 -0.05 0.17", "O 109 (Zn4) 2.93 0.01 0.18", "O 142 (Zn4) 3.00 -0.04 -0.09", "O 147 (GaZn3, was GaZn2) 3.00 -0.03 0.34", "O 102 (GaZn2) 3.06 -0.24 0.03", "O 79 (Zn4) 3.07 0.23 0.31", "O 94 (Zn4) 3.08 0.44 0.06", "O 106 (GaZn3) 3.12 0.63 0.24", "Zn 53 (4 O, was 5 O) 3.22 0.15 -0.03", "O 112 (Zn4) 3.24 0.03 0.07", "Zn 38 (4 O) 3.26 -0.13 0.07", "O 135 (Zn4) 3.34 0.16 0.11", "Zn 18 (4 O) 3.51 0.06 0.08", "Ga 9 (4 O) 3.70 0.07 0.18", "Zn 64 (4 O) 3.71 -0.16 0.20", "O 85 (GaZn2, was GaZn3) 3.72 -0.23 -0.31", "Zn 70 (4 O) 3.72 0.40 0.11", "Zn 71 (4 O) 3.73 -0.07 0.01", "Zn 62 (4 O) 3.77 -0.30 -0.27", "O 127 (Zn4) 3.89 0.11 -0.01", "Zn 47 (4 O) 3.93 0.12 0.24", "Zn 39 (4 O) 3.96 0.26 -0.19"]}, "initial-state_shifts_in_r²SCAN_of_the_cell's_77_O": {"mean_change_from_the_perfect_film_of_the_17_within_4_Å_eV": 0.03, "greatest_eV": {"here": 0.95, "at_the_same_sites_in_the_perfect_film": 0.79}, "number_over_+0.8_eV": {"here": 2, "at_the_same_sites_in_the_perfect_film": 0}}, "mean_seconds_for_one_hole_on_16_vCPUs,_with_the_last_two_starting_from_r²SCAN's_orbitals": {"the start in PBEsol": 264, "r²SCAN": 248, "LAK": 295, "HSE06": 2515}, "run_times": ["r²SCAN ground state, with core levels and field gradients, in VASP, 2 runs (150 to 151 atoms): 496 to 501 s each on 16 vCPUs (AMD EPYC, Intel Xeon).", "single points with a core hole in r²SCAN, then LAK, then HSE06, in VASP, 3 runs (151 atoms): 3,106 to 3,602 s each on 16 vCPUs (AMD EPYC, Intel Xeon).", "LAK ground state, with core levels and field gradients, in VASP (151 atoms): 483 s on 16 vCPUs (Intel Xeon).", "HSE06 ground state, with core levels and field gradients, in VASP (151 atoms): 2,320 s on 16 vCPUs (Intel Xeon)."]}